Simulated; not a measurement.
{"formula": "Na3ScRh2O6", "space_group": "C2/m", "property": "refractive index and optical absorption", "method": {"name": "r²SCAN by independent particles, moved to HSE06's gap, without excitons, local fields, phonons or spin–orbit coupling", "program": "dft", "known_error": "In our tests on 54 crystals with direct gaps over 1.2 eV, it missed the refractive index measured below the gap by 3% on average, while Abbe numbers were about a quarter too high, and absorption near the edge was often only half the measured."}, "notes": ["If this gap lies between the filled and the empty d levels of Rh, excitations within that shell can absorb light far below it.", "The onsets share the error of HSE06's gap. In our tests on 13 compounds of Ru, Rh or Os without moments, to which it gave under 2.3 eV, HSE06's gap was always wider than the measured one, by 0.35 eV on average.", "Coordinates of k are in the reciprocal axes of the conventional cell.", "The remaining notes are on the crystal's structure and ground state.", "In our tests on compounds of Rh, Ir, Pd, Pt or Au with oxygen or a halogen, the gap in r²SCAN was typically 30 to 50% narrower than HSE06's, which may itself be too wide."], "structure": {"cell": {"a": 5.335, "b": 9.24, "c": 5.618, "beta": 108.37}, "sites": [["Na", "2a", 0, 0, 0], ["Na", "4g", 0, 0.3293, 0], ["Sc", "2d", 0, 0.5, 0.5], ["Rh", "4h", 0, 0.1666, 0.5], ["O", "4i", 0.2306, 0, 0.7093], ["O", "8j", 0.2384, 0.3305, 0.7078]], "relaxed_in": "r²SCAN", "starting_structure": "a calculated one from the Alexandria database"}, "values": {"refractive_index_at_long_wavelengths": 2.13, "electronic_permittivity": 4.53, "refractive_index_at_589_nm": 2.2, "refractive_index_at_589_nm_by_polarisation": {"perpendicular to the ab plane": 2.03, "along a": 2.28, "along b": 2.28}, "birefringence_at_long_wavelengths": 0.217, "birefringence_at_589_nm": 0.251, "abbe_number": 20, "onset_of_direct_absorption_at_1_per_μm_eV": 3.6, "onset_above_band_gap_eV": 0.1, "onset_of_direct_absorption_at_10_per_μm_eV": 4.11, "direct_absorption_at_589_nm_per_μm": 0, "efficiency_of_an_ideal_solar_cell_0.5_μm_thick_by_direct_absorption_percent": 0.9}, "ground_state": {"method": "r²SCAN", "program": "dft", "energy_above_hull_meV_per_atom": 7, "magnetic_order": "none"}, "notes_on_the_results": {"notes": ["Every transition is moved up by 1.59 eV, which makes the least direct gap 3.56 eV, as in HSE06. The band gap in HSE06 is 3.51 eV, and without phonons nothing is absorbed between the two.", "The transition across r²SCAN's least direct gap, at a point near k = (0.21, 1, 0.32), is weak: its Kane energy 2|p|²/m is 0.02 eV, as a mean over polarisations. The first transition at that point whose mean Kane energy is 1 eV or more lies 2.64 eV higher.", "The polarisations' onsets lie close together: their spread, from where one reaches 1 per μm to where all do, is 0.06 eV.", "Up to 11 eV, the mean ε₂, smoothed by 0.1 eV, has peaks of 3.3 at 4.5 eV, 10 at 7.2 eV and 5.5 at 8.4 eV."]}, "run_times": {"this_property": ["HSE06 single point with band energies (12 atoms, 80 k-points, bands at 8 k-points): 9 s on 16 vCPUs (AMD EPYC).", "r²SCAN single point with independent-particle optics (12 atoms, 135 k-points, 101 bands, k·p interpolation between the k-points): 90 s on 4 vCPUs (Intel Xeon).", "r²SCAN single point with independent-particle optics (12 atoms, 135 k-points, 1 k-point for the optics, 32 empty bands): 28 s on 4 vCPUs (Intel Xeon).", "Together these used 10 vCPU-minutes."]}}